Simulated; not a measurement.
{"formula": "Ta2CoP", "space_group": "Amm2", "property": "plasma frequency and Fermi velocity", "method": {"name": "r²SCAN", "program": "The DFT code and BoltzTraP2 26.3.1", "known_error": "In our tests on 28 metals, its plasma frequencies missed the measured ones by 13% in the median and were mostly too high, most of all in the magnets Fe and FeSn, at 1.7 and 2.6 times the measured."}, "notes": ["BoltzTraP2 interpolated the bands from 810 irreducible k-points. The sums over the Fermi surface are at 300 K, without spin–orbit coupling. The plasma frequency is Drude's, unscreened. All electrons are taken to have one mean free path λ, which isn't calculated. Correlations that make electrons heavier are left out.", "These are the figures of the magnetic order that is given, and can change much with that order.", "The remaining notes are on the crystal's structure and ground state.", "r²SCAN puts the magnetic metals Cr, Fe and Co too low in energy beside many of their compounds, so one that has been made can seem unstable, most of all where that element is among its competing phases."], "caution": "The crystal's structure or ground state is in some doubt; see the notes after the results.", "values": {"plasma_frequency_eV": 3.24, "rms_fermi_velocity_1e5_m_per_s": 2.71, "resistivity_times_mean_free_path_1e-16_ohm_m2": 13.7, "lowest_plasma_frequency_eV": 2.76, "highest_plasma_frequency_eV": 3.5, "resistivity_times_mean_free_path_along_best_axis_1e-16_ohm_m2": 11.2, "resistivity_times_mean_free_path_along_worst_axis_1e-16_ohm_m2": 19.7}, "structure": {"cell": {"a": 3.479, "b": 3.461, "c": 9.438}, "sites": [["Ta", "2a", 0, 0, 0], ["Ta", "2b", 0.5, 0, 0.3076], ["Co", "2a", 0, 0, 0.7255], ["P", "2b", 0.5, 0, 0.5847]], "relaxed_in": "r²SCAN", "starting_structure": "a calculated one from the Alexandria database"}, "ground_state": {"method": "r²SCAN", "program": "dft", "energy_above_hull_meV_per_atom": 92, "magnetic_order": "antiferromagnetic"}, "notes_on_the_results": {"notes": ["The plasma frequency is 3.50 eV along b, 3.40 along a and 2.76 along c, with a root mean square of 3.24. On their own k-mesh, these sums have 0.78 states per eV and atom at the Fermi level.", "The resistivity times λ is 11.2 × 10⁻¹⁶ Ω m² along b, 12.8 along a and 19.7 along c, with a harmonic mean of 13.7.", "The remaining notes are on the crystal's structure and ground state.", "Another structure of this formula, one from OQMD in space group P2_1/m, lies 70 meV per atom below the crystal.", "DFT often gives a metal weak moments that the real one lacks, so this one's may not be real."]}, "run_times": {"this_property": ["r²SCAN single point with band energies, 5 runs (8 atoms, 1,920 k-points, spin-polarised): from 25 s (bands at 308 k-points) to 2.7 min (bands at 320 k-points) on 16 vCPUs, summing to 6.1 min.", "BoltzTraP2, band interpolation and Boltzmann transport, 3 runs (8 atoms, 12 bands): from 4 s (144 irreducible k-points) to 7 s (810 irreducible k-points) on 4 vCPUs (Intel Xeon), summing to 16 s.", "Together these used 99 vCPU-minutes."]}}